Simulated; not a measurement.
{"material": "amorphous Ga₉₅In₅ oxide", "nominal_atomic_percent": {"Ga": 38.0, "In": 2.0, "O": 60.0}, "how_its_cells_were_made": "The learned potential PET-MAD-S 1.6 cooled 6 melts of about 100 atoms (starting temperature 2800 to 3300 K) at 61 to 72 K/ps, with its pressure corrected to DFT's, to 45% of their starting temperature, and then to 300 K in a few ps. VASP, in r²SCAN+rVV10 without spin, then relaxed each glass's atoms and volume at 0 K. Springs kept the hot anions from pairing. So fast a quench leaves more disorder than a real glass has, and the composition may really crystallise or unmix.", "cells": 6, "density": {"method": "The volume that VASP's r²SCAN+rVV10 gave after the learned potential's quench.", "known_error": "It was 4% from the measured density (root mean square) in 45 oxide glasses and dense films.", "g_per_cm3": 5.36}, "thermal_conductivity": {"method": "Calculated by the harmonic theory of Allen and Feldman, in r²SCAN+rVV10 without spin, by our plane-wave PAW DFT code. That relaxed each cell's atoms again at its volume, to 0.003 eV/Å, and found its force constants by perturbation theory, at 500 eV and Γ. They were interpolated to 4×4×4 wavevectors, with the long-ranged forces of the Born charges. A mode's diffusivity sums its couplings to the others by the heat flux, and we gave that sum's delta function a Gaussian's standard deviation of 1.1 meV, which is four spacings of the lower half of the modes. The modes have Bose–Einstein statistics, and the structure is frozen at every temperature. Anharmonicity, the long free paths of sound waves, any electrons' heat and a film's interfaces are left out.", "known_error": "It usually reads low, and it failed its check on films. For about 55 bulk oxide glasses at room temperature, it gave a median 0.8 of the measured value, and 0.65 to 1.1 for eight in ten. About a quarter of those were measured as diffusivities, which we multiplied by our own heat capacities. For 19 oxide and nitride films the median was 0.8 too, but that range was 0.5 to 1.6, and it predicted the changes between one laboratory's films no better than assuming none. In–Zn and In–Ga–Zn oxides read 0.45 to 0.75, and no oxide of Hf or Zr could be checked. Other temperatures are nearly unchecked, and the cold values can be much lower still, as Si₃N₄'s was at 100 K.", "numerical_tests": "In tests on three to fourteen oxide cells each, other k-points, a higher cutoff or HSE06 moved the value at 300 K by under 2%. Twice the atoms moved Al₂O₃'s by 2%, and SiO₂'s by −1 ± 8%. VASP's force constants, with our own sum, agreed within 3% in two cells.", "at_300_k_w_per_m_k": 0.893, "its_standard_error_over_the_cells": 0.03, "by_cell_at_300_k_w_per_m_k": {"1": 0.864, "2": 0.952, "3": 0.81, "4": 0.901, "5": 0.977, "6": 0.855}, "thermal_diffusivity_at_300_k_mm2_per_s": 0.346, "by_temperature_w_per_m_k": {"100 K": 0.486, "150 K": 0.652, "200 K": 0.763, "250 K": 0.839, "300 K": 0.893, "400 K": 0.96, "500 K": 0.998, "600 K": 1.02}}, "minimum_thermal_conductivity": {"method": "Cahill and Pohl's formula, for comparison, with the speeds of sound from Voigt's averages of VASP's r²SCAN+rVV10 elastic constants. For those a learned potential proposed how the ions follow a strain.", "known_error": "For about 75 oxides and nitrides, the value at 300 K was a median 1.0 times the measured one, and 0.7 to 1.6 for eight in ten. Such cells' Young's moduli average about a fifth under the measured ones, so the speeds are probably a tenth low.", "longitudinal_and_transverse_speeds_km_per_s": [5.65, 2.95], "at_300_k_w_per_m_k": 1.1, "at_high_temperature_w_per_m_k": 1.2}, "thermodynamics": {"method": "Our harmonic sums over the same r²SCAN+rVV10 modes of our DFT code, at constant volume.", "known_error": "They weren't checked against measurements. They leave out anharmonicity, expansion, the glass transition and the configurational entropy.", "heat_capacity_j_per_g_k": {"100 K": 0.197, "150 K": 0.298, "200 K": 0.376, "250 K": 0.437, "300 K": 0.482, "400 K": 0.54, "500 K": 0.574, "600 K": 0.595}, "vibrational_entropy_at_300_k_j_per_k_and_mole_of_atoms": 19.0, "zero_point_energy_mev_per_atom": 71.0}, "vibrations": {"method": "Our sums over the same harmonic r²SCAN+rVV10 modes and Allen–Feldman diffusivities of our DFT code, with the cells pooled. A participation ratio is 1 where all atoms share a mode's energy equally.", "known_error": "They weren't checked against measurements. In four cells of various glasses, VASP's wavenumbers agreed within about 5 cm⁻¹ (root mean square). So small a cell describes the lowest band poorly, and overstates a localised mode's participation ratio.", "columns": ["per cent of the modes", "their mean diffusivity in mm²/s", "per cent of the conductivity at 300 K", "their mean participation ratio at Γ", "per cent of the infrared intensity at Γ, by the Born charges of every cell"], "by_wavenumber_per_cm": {"0 to 50": [1.0, 1.307, 4.8, 0.16, 0.2], "50 to 100": [6.4, 0.579, 14.2, 0.31, 0.8], "100 to 150": [9.9, 0.479, 18.0, 0.36, 1.5], "150 to 200": [9.9, 0.425, 15.5, 0.41, 2.8], "200 to 250": [9.2, 0.373, 12.2, 0.42, 5.6], "250 to 300": [8.5, 0.33, 9.5, 0.43, 6.7], "300 to 350": [7.5, 0.273, 6.5, 0.43, 6.4], "350 to 400": [5.9, 0.207, 3.7, 0.36, 7.4], "400 to 450": [4.2, 0.161, 1.9, 0.23, 6.2], "450 to 500": [4.6, 0.196, 2.3, 0.23, 12.0], "500 to 550": [5.1, 0.205, 2.5, 0.22, 13.8], "550 to 600": [5.5, 0.215, 2.6, 0.24, 13.2], "600 to 650": [5.7, 0.197, 2.2, 0.23, 8.5], "650 to 700": [5.5, 0.196, 1.9, 0.21, 6.7], "700 to 750": [5.0, 0.184, 1.4, 0.18, 4.4], "750 to 800": [3.8, 0.124, 0.6, 0.11, 2.3], "800 to 850": [2.2, 0.049, 0.1, 0.06, 1.2], "850 to 900": [0.2, 0.023, 0.0, 0.02, 0.3], "900 to 950": [0.1, 0.003, 0.0, 0.01, 0.1]}}, "dielectric_response": {"method": "Perturbation theory in r²SCAN+rVV10 by our DFT code, on a shifted 2×2×2 mesh, with the ions' part from the harmonic modes at Γ. One soft mode can dominate that part in a cell, so these are medians over every cell.", "known_error": "These weren't themselves checked against measurements. In 356 oxide cells both constants were a median 2% above those of a method in VASP, whose static constant erred by about 25% against measured oxides. That one was 1.6 to 1.8 times too high for five of nine films with much La or Zr, and only 0.4 to 0.6 of the four highest measured constants, those of Nb₂O₅, SrTa₂O₆, LaLuO₃ and a bismuth borate.", "electronic_dielectric_constant": 3.63, "static_dielectric_constant": 11.9, "mean_born_charges_e": {"Ga": 2.96, "In": 3.24, "O": -1.98}}, "run_times": ["r²SCAN+rVV10 relaxation, perturbation theory with a field and Allen–Feldman sums in our DFT code, 6 runs (100 atoms): 503 to 998 s each on 16 vCPUs (AMD EPYC)."]}